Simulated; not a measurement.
{"formula": "Y4Bi2Sb", "space_group": "I-42d", "property": "relaxed structure and formation energy", "method": {"name": "r²SCAN+rVV10", "program": "our DFT code", "known_error": "On compounds with a large volume per atom in our tests, it missed measured formation enthalpies by 0.06 eV per atom and volumes by 1.7% on average. Its competing phases and elements may have used any of our builds. Put on one zero, their energies agreed within 0.13 meV per atom in nine of ten, but about one magnetic run in fifty ended in another state."}, "notes": ["A learned potential took the relaxation's first steps, and DFT finished it. No distortion of lower symmetry was looked for, except any that an order of spins or orbitals brings, so the crystal may be unstable against one.", "The values with spin–orbit coupling rest on a further run, with no atom moved and the spins started along c. All the others leave it out. In our tests on six compounds, our DFT code and VASP differed by 0.01 eV per atom on average in the coupling's effect on the formation energy.", "The hull is built from a list of measured and predicted phases of these elements, in the same method. Most of those were relaxed by a learned potential and then loosely by DFT, which in a few left the potential's cell as it was.", "In our tests the cohesive energies of 22 transition metals missed by 0.4 eV per atom on average, and a compound carries its elements' errors in proportion.", "Without spin–orbit coupling, which lowers free atoms of Tl, Pb, Bi and Po, the cohesive energy is too high.", "The states at the Fermi level are averaged over about 0.1 eV.", "The formation energy is relative to hcp Y (ferromagnetic in r²SCAN+rVV10, unlike the real metal; the moments lower that metal by about 40 meV per Y atom), rhombohedral Bi and rhombohedral Sb.", "Our list of phases has no other structure of this formula, so none was compared.", "r²SCAN+rVV10 can give a metal moments that are too large, or that the real one lacks, and can choose the wrong order."], "values": {"formation_energy_eV_per_atom": -1.04, "energy_above_hull_meV_per_atom": 44, "cohesive_energy_eV_per_atom": 4.65, "band_gap_eV": 0.0, "states_at_fermi_level_per_eV_per_atom": 0.42, "unenhanced_sommerfeld_coefficient_mJ_per_K2_per_mol_of_atoms": 0.99, "density_g_per_cm3": 7.38, "volume_Å3_per_atom": 28.77, "magnetic_order": "ferromagnetic", "kind_of_order_is_decided_in_this_method": true, "net_moment_μB_per_formula_unit": 2.83, "formation_energy_with_spin_orbit_eV_per_atom": -1.022, "band_gap_with_spin_orbit_eV": 0.0, "states_at_fermi_level_with_spin_orbit_per_eV_per_atom": 0.41, "dimensions_of_bonding": 3, "is_polar": false, "nearest_neighbours_Å": {"Y–Sb": 3.09, "Y–Bi": 3.13}, "neighbours": {"Y": "2 Sb at 3.09 and 3.31 Å, 4 Bi (1 at 3.13, 1 at 3.15 and 2 at 3.33 Å) and 3 Y (1 at 3.49 and 2 at 3.59 Å)", "Bi": "8 Y (2 at 3.13, 2 at 3.15 and 4 at 3.33 Å)", "Sb": "8 Y (4 at 3.09 and 4 at 3.31 Å)"}, "lowest_mixture_of_other_formulas": [{"formula": "YBi", "space_group": "Fm-3m", "share_of_atoms": 0.429, "formation_energy_eV_per_atom": -1.141, "structure_is_from": "the Materials Project"}, {"formula": "Y5Sb3", "space_group": "P6_3/mcm", "share_of_atoms": 0.381, "formation_energy_eV_per_atom": -1.117, "structure_is_from": "the Materials Project"}, {"formula": "Y5Bi3", "space_group": "Pnma", "share_of_atoms": 0.191, "formation_energy_eV_per_atom": -0.889, "structure_is_from": "the Materials Project"}], "energy_above_that_mixture_meV_per_atom": 44}, "structure": {"cell": {"a": 9.293, "c": 9.328}, "sites": [["Y", "16e", 0.0725, 0.1793, 0.2985], ["Bi", "8d", 0.3773, 0.25, 0.125], ["Sb", "4a", 0, 0, 0]], "relaxed_in": "r²SCAN+rVV10", "before_relaxation": {"source": "a calculated one from the Alexandria database", "space_group": "I-42d", "cell": {"a": 9.313, "c": 9.398}, "sites": [["Y", "16e", 0.0721, 0.1812, 0.2978], ["Bi", "8d", 0.3792, 0.25, 0.125], ["Sb", "4a", 0, 0, 0]]}}, "run_times": {"relaxation_and_ground_state": ["The learned potential PET-MAD, first guess at the structure, which DFT may not use (14 atoms): 10 s on 4 vCPUs (AMD EPYC).", "Our DFT code, r²SCAN+rVV10 single point, 2 runs (14 atoms): 18 s (3×3×3 k-mesh, spin-polarised) and 22 s (5×5×5 k-mesh, light settings) on 4 vCPUs (AMD EPYC).", "Our DFT code, r²SCAN+rVV10 single point, 8 runs: from 15 s (14 atoms, 6×6×6 k-mesh) to 68 s (14 atoms, 5×5×5 k-mesh, spin-polarised, light settings) on 16 vCPUs, summing to 4.5 min.", "Our DFT code, r²SCAN+rVV10 relaxation, 2 runs (14 atoms, 5×5×5 k-mesh, 5 steps): 21 s and 25 s (spin-polarised) on 16 vCPUs (Intel Xeon).", "Our DFT code, r²SCAN+rVV10 single point, 4 runs (14 atoms, 5×5×5 k-mesh, spin-polarised, light settings): 39 s to 4.3 min each on 16 vCPUs (AMD EPYC), summing to 8.0 min.", "Our DFT code, r²SCAN+rVV10 single point with band energies, 2 runs (14 atoms, 6×6×6 k-mesh, spin-polarised): 27 s (bands at 59 k-points) and 29 s (bands at 3 k-points) on 16 vCPUs.", "Our DFT code, r²SCAN+rVV10 single point with density of states (14 atoms, 4×4×4 k-mesh, 8×8×8 k-mesh for the density of states, spin-polarised): 35 s on 16 vCPUs (Intel Xeon).", "Our DFT code, r²SCAN+rVV10+SOC single point with density of states (14 atoms, 4×4×4 k-mesh, 8×8×8 k-mesh for the density of states): 1.7 min on 16 vCPUs (Intel Xeon).", "Together these used 4.4 vCPU-hours."]}}